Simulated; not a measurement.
{"series": "Responses to fields and strains: Hf0.75Zr0.25O2 with n uncompensated anion vacancies, in a cell of 32 formula units, stress-free", "what_changes": "the number n", "about": "These values are gathered from the members' own records, and the series may have further members that aren't given here. A pair of members is compared in the methods that have both. The methods disagree on it if two put it in opposite orders, each by more than any stated margin, and it's otherwise too close to tell if one is within that margin. Signs are counted likewise. A percentage is null where the mean size is within the margin. Agreement between methods doesn't show that they're right.", "quantities": [{"quantity": "the polar phase's mean static permittivity", "methods_and_checks": ["DFT, for one domain at 0 K, from structures that the learned potential PET-MAD proposed. Each functional has its own relaxations. Against measurements, the static permittivity of stress-free cells in r²SCAN+rVV10 had errors of −31 to +145% (8 values) in HfO2 and its alloys and −11 to +27% (6 values) in ZrO2 and its alloys."], "members": [{"member": "n = 0 (Hf24Zr8O64)", "r²SCAN+rVV10": 21.9, "r²SCAN": 22.6, "PBEsol": 23.2, "LDA": 21.9, "HSE06": 21.7}, {"member": "n = 1 (Hf24Zr8O63)", "r²SCAN+rVV10": 21.9, "r²SCAN": 22.6, "PBEsol": 23.3, "LDA": 22.0, "HSE06": 21.7}, {"member": "n = 2 (Hf24Zr8O62)", "r²SCAN+rVV10": 22.1, "r²SCAN": 22.8, "PBEsol": 23.4, "LDA": 22.2, "HSE06": 21.8}, {"member": "n = 3 (Hf24Zr8O61)", "r²SCAN+rVV10": 22.8, "r²SCAN": 23.4, "PBEsol": 24.1, "LDA": 23.0, "HSE06": 22.3}, {"member": "n = 4 (Hf24Zr8O60)", "r²SCAN+rVV10": 22.9, "r²SCAN": 23.5, "PBEsol": 24.3, "LDA": 23.2, "HSE06": 22.4}], "agreement": {"margin": 0.2, "all methods": {"on_each_member's_sign": {"agree": 5, "disagree": 0}, "on_each_pair's_order": {"agree": 6, "disagree": 0, "too_close_to_tell": 4}}, "r²SCAN against r²SCAN+rVV10": {"on_each_member's_sign": {"agree": 5, "disagree": 0}, "on_each_pair's_order": {"agree": 6, "disagree": 0, "too_close_to_tell": 4}, "mean_difference": 0.66, "mean_absolute_difference_as_percent_of_the_mean_size": 3.0, "mean_absolute_difference_in_changes_between_members_as_percent_of_their_mean_size": 10.3}, "PBEsol against r²SCAN+rVV10": {"on_each_member's_sign": {"agree": 5, "disagree": 0}, "on_each_pair's_order": {"agree": 6, "disagree": 0, "too_close_to_tell": 4}, "mean_difference": 1.34, "mean_absolute_difference_as_percent_of_the_mean_size": 6.0, "mean_absolute_difference_in_changes_between_members_as_percent_of_their_mean_size": 10.3}, "LDA against r²SCAN+rVV10": {"on_each_member's_sign": {"agree": 5, "disagree": 0}, "on_each_pair's_order": {"agree": 6, "disagree": 0, "too_close_to_tell": 4}, "mean_difference": 0.14, "mean_absolute_difference_as_percent_of_the_mean_size": 0.6, "mean_absolute_difference_in_changes_between_members_as_percent_of_their_mean_size": 24.1}, "HSE06 against r²SCAN+rVV10": {"on_each_member's_sign": {"agree": 5, "disagree": 0}, "on_each_pair's_order": {"agree": 6, "disagree": 0, "too_close_to_tell": 4}, "mean_difference": -0.34, "mean_absolute_difference_as_percent_of_the_mean_size": 1.5, "mean_absolute_difference_in_changes_between_members_as_percent_of_their_mean_size": 31.0}}}, {"quantity": "the polar phase's e33, in C/m²", "methods_and_checks": ["DFT, for one domain at 0 K, from structures that the learned potential PET-MAD proposed. Each functional has its own relaxations. Signs are for an axis along the polarisation, as counted from the fluorite structure. This quantity wasn't checked against measurements in HfO2 or ZrO2."], "members": [{"member": "n = 0 (Hf24Zr8O64)", "r²SCAN+rVV10": -1.46, "r²SCAN": -1.32, "PBEsol": -1.39, "LDA": -1.54, "HSE06": -1.32}, {"member": "n = 1 (Hf24Zr8O63)", "r²SCAN+rVV10": -1.62, "r²SCAN": -1.47, "PBEsol": -1.54, "LDA": -1.71, "HSE06": -1.45}, {"member": "n = 2 (Hf24Zr8O62)", "r²SCAN+rVV10": -1.8, "r²SCAN": -1.63, "PBEsol": -1.71, "LDA": -1.9, "HSE06": -1.58}, {"member": "n = 3 (Hf24Zr8O61)", "r²SCAN+rVV10": -1.76, "r²SCAN": -1.57, "PBEsol": -1.67, "LDA": -1.88, "HSE06": -1.52}, {"member": "n = 4 (Hf24Zr8O60)", "r²SCAN+rVV10": -1.86, "r²SCAN": -1.64, "PBEsol": -1.77, "LDA": -2.0, "HSE06": -1.58}], "agreement": {"margin": 0.015, "all methods": {"on_each_member's_sign": {"agree": 5, "disagree": 0}, "on_each_pair's_order": {"agree": 9, "disagree": 0, "too_close_to_tell": 1}}, "r²SCAN against r²SCAN+rVV10": {"on_each_member's_sign": {"agree": 5, "disagree": 0}, "on_each_pair's_order": {"agree": 9, "disagree": 0, "too_close_to_tell": 1}, "mean_difference": 0.174, "mean_absolute_difference_as_percent_of_the_mean_size": 10.2, "mean_absolute_difference_in_changes_between_members_as_percent_of_their_mean_size": 20.4}, "PBEsol against r²SCAN+rVV10": {"on_each_member's_sign": {"agree": 5, "disagree": 0}, "on_each_pair's_order": {"agree": 10, "disagree": 0}, "mean_difference": 0.084, "mean_absolute_difference_as_percent_of_the_mean_size": 4.9, "mean_absolute_difference_in_changes_between_members_as_percent_of_their_mean_size": 5.1}, "LDA against r²SCAN+rVV10": {"on_each_member's_sign": {"agree": 5, "disagree": 0}, "on_each_pair's_order": {"agree": 10, "disagree": 0}, "mean_difference": -0.106, "mean_absolute_difference_as_percent_of_the_mean_size": 6.2, "mean_absolute_difference_in_changes_between_members_as_percent_of_their_mean_size": 15.3}, "HSE06 against r²SCAN+rVV10": {"on_each_member's_sign": {"agree": 5, "disagree": 0}, "on_each_pair's_order": {"agree": 9, "disagree": 0, "too_close_to_tell": 1}, "mean_difference": 0.21, "mean_absolute_difference_as_percent_of_the_mean_size": 12.4, "mean_absolute_difference_in_changes_between_members_as_percent_of_their_mean_size": 35.7}}}, {"quantity": "the polar phase's d33 with its plane clamped, in pm/V", "methods_and_checks": ["DFT, for one domain at 0 K, from structures that the learned potential PET-MAD proposed. Each functional has its own relaxations. Signs are for an axis along the polarisation, as counted from the fluorite structure. This quantity wasn't checked against measurements in HfO2 or ZrO2."], "members": [{"member": "n = 0 (Hf24Zr8O64)", "r²SCAN+rVV10": -3.64, "r²SCAN": -3.28, "PBEsol": -3.61, "LDA": -3.89, "HSE06": -3.21}, {"member": "n = 1 (Hf24Zr8O63)", "r²SCAN+rVV10": -4.25, "r²SCAN": -3.81, "PBEsol": -4.21, "LDA": -4.56, "HSE06": -3.66}, {"member": "n = 2 (Hf24Zr8O62)", "r²SCAN+rVV10": -4.92, "r²SCAN": -4.38, "PBEsol": -4.91, "LDA": -5.35, "HSE06": -4.15}, {"member": "n = 3 (Hf24Zr8O61)", "r²SCAN+rVV10": -4.84, "r²SCAN": -4.24, "PBEsol": -4.8, "LDA": -5.29, "HSE06": -4.01}, {"member": "n = 4 (Hf24Zr8O60)", "r²SCAN+rVV10": -5.38, "r²SCAN": -4.64, "PBEsol": -5.37, "LDA": -5.99, "HSE06": -4.35}], "agreement": {"margin": 0.05, "all methods": {"on_each_member's_sign": {"agree": 5, "disagree": 0}, "on_each_pair's_order": {"agree": 10, "disagree": 0}}, "r²SCAN against r²SCAN+rVV10": {"on_each_member's_sign": {"agree": 5, "disagree": 0}, "on_each_pair's_order": {"agree": 10, "disagree": 0}, "mean_difference": 0.536, "mean_absolute_difference_as_percent_of_the_mean_size": 11.6, "mean_absolute_difference_in_changes_between_members_as_percent_of_their_mean_size": 22.2}, "PBEsol against r²SCAN+rVV10": {"on_each_member's_sign": {"agree": 5, "disagree": 0}, "on_each_pair's_order": {"agree": 10, "disagree": 0}, "mean_difference": 0.026, "mean_absolute_difference_as_percent_of_the_mean_size": 0.6, "mean_absolute_difference_in_changes_between_members_as_percent_of_their_mean_size": 2.2}, "LDA against r²SCAN+rVV10": {"on_each_member's_sign": {"agree": 5, "disagree": 0}, "on_each_pair's_order": {"agree": 10, "disagree": 0}, "mean_difference": -0.41, "mean_absolute_difference_as_percent_of_the_mean_size": 8.9, "mean_absolute_difference_in_changes_between_members_as_percent_of_their_mean_size": 20.7}, "HSE06 against r²SCAN+rVV10": {"on_each_member's_sign": {"agree": 5, "disagree": 0}, "on_each_pair's_order": {"agree": 10, "disagree": 0}, "mean_difference": 0.73, "mean_absolute_difference_as_percent_of_the_mean_size": 15.8, "mean_absolute_difference_in_changes_between_members_as_percent_of_their_mean_size": 34.7}}}, {"quantity": "the tetragonal phase's mean static permittivity", "methods_and_checks": ["DFT, for one domain at 0 K, from structures that the learned potential PET-MAD proposed. Each functional has its own relaxations. Against measurements, the static permittivity of stress-free cells in r²SCAN+rVV10 had errors of −31 to +145% (8 values) in HfO2 and its alloys and −11 to +27% (6 values) in ZrO2 and its alloys."], "members": [{"member": "n = 0 (Hf24Zr8O64)", "r²SCAN+rVV10": 68.9, "r²SCAN": 96.3, "PBEsol": 72.9, "LDA": 50.6, "HSE06": 71.1}, {"member": "n = 1 (Hf24Zr8O63)", "r²SCAN+rVV10": 68.8, "r²SCAN": 96.6, "PBEsol": 74.3, "LDA": 52.0, "HSE06": 70.7}, {"member": "n = 2 (Hf24Zr8O62)", "r²SCAN+rVV10": 69.4, "r²SCAN": 98.7, "PBEsol": 74.9, "LDA": 52.2, "HSE06": 71.8}, {"member": "n = 3 (Hf24Zr8O61)", "note": "In r²SCAN the tetragonal cell has distorted with the cell's own period, and only 70% of the Hf and Zr that could have eight bonds keep them. That can halve its permittivity. The other methods are in a less distorted form.", "r²SCAN+rVV10": 72.8, "r²SCAN": 105.1, "PBEsol": 81.6, "LDA": 55.3, "HSE06": 74.9}, {"member": "n = 4 (Hf24Zr8O60)", "note": "In r²SCAN and PBEsol the tetragonal cell has distorted with the cell's own period, and only 69% of the Hf and Zr that could have eight bonds keep them. That can halve its permittivity. The other methods are in a less distorted form. In r²SCAN+rVV10 the tetragonal cell would deform if it were wholly free, so its permittivity is only that of a held cell. The other methods weren't tested for that. In PBEsol and LDA the tetragonal phase's gap is under 0.6 eV, where a functional's error in the gap can weigh heavily on the responses. The tetragonal phase's ions don't respond linearly to fields of ±1 MV/cm in r²SCAN+rVV10, so its linear values may hold only for much smaller ones.", "PBEsol": 44.8, "LDA": 56.5, "HSE06": 49.6}]}, {"quantity": "the monoclinic phase's mean static permittivity", "methods_and_checks": ["DFT, for one domain at 0 K, from structures that the learned potential PET-MAD proposed. Each functional has its own relaxations. Against measurements, the static permittivity of stress-free cells in r²SCAN+rVV10 had errors of −31 to +145% (8 values) in HfO2 and its alloys and −11 to +27% (6 values) in ZrO2 and its alloys."], "members": [{"member": "n = 0 (Hf24Zr8O64)", "r²SCAN+rVV10": 17.9, "r²SCAN": 18.2, "PBEsol": 18.8, "LDA": 18.0, "HSE06": 17.5}, {"member": "n = 1 (Hf24Zr8O63)", "r²SCAN+rVV10": 17.9, "r²SCAN": 18.2, "PBEsol": 18.8, "LDA": 18.0, "HSE06": 17.4}, {"member": "n = 2 (Hf24Zr8O62)", "r²SCAN+rVV10": 18.1, "r²SCAN": 18.4, "PBEsol": 19.1, "LDA": 18.3, "HSE06": 17.6}, {"member": "n = 3 (Hf24Zr8O61)", "r²SCAN+rVV10": 18.2, "r²SCAN": 18.5, "PBEsol": 19.3, "LDA": 18.6, "HSE06": 17.7}, {"member": "n = 4 (Hf24Zr8O60)", "r²SCAN+rVV10": 18.6, "r²SCAN": 18.8, "PBEsol": 19.7, "LDA": 19.0, "HSE06": 18.0}], "agreement": {"margin": 0.2, "all methods": {"on_each_member's_sign": {"agree": 5, "disagree": 0}, "on_each_pair's_order": {"agree": 5, "disagree": 0, "too_close_to_tell": 5}}, "r²SCAN against r²SCAN+rVV10": {"on_each_member's_sign": {"agree": 5, "disagree": 0}, "on_each_pair's_order": {"agree": 6, "disagree": 0, "too_close_to_tell": 4}, "mean_difference": 0.28, "mean_absolute_difference_as_percent_of_the_mean_size": 1.5, "mean_absolute_difference_in_changes_between_members_as_percent_of_their_mean_size": 11.8}, "PBEsol against r²SCAN+rVV10": {"on_each_member's_sign": {"agree": 5, "disagree": 0}, "on_each_pair's_order": {"agree": 6, "disagree": 0, "too_close_to_tell": 4}, "mean_difference": 1.0, "mean_absolute_difference_as_percent_of_the_mean_size": 5.5, "mean_absolute_difference_in_changes_between_members_as_percent_of_their_mean_size": 35.3}, "LDA against r²SCAN+rVV10": {"on_each_member's_sign": {"agree": 5, "disagree": 0}, "on_each_pair's_order": {"agree": 6, "disagree": 0, "too_close_to_tell": 4}, "mean_difference": 0.24, "mean_absolute_difference_as_percent_of_the_mean_size": 1.3, "mean_absolute_difference_in_changes_between_members_as_percent_of_their_mean_size": 52.9}, "HSE06 against r²SCAN+rVV10": {"on_each_member's_sign": {"agree": 5, "disagree": 0}, "on_each_pair's_order": {"agree": 5, "disagree": 0, "too_close_to_tell": 5}, "mean_difference": -0.5, "mean_absolute_difference_as_percent_of_the_mean_size": 2.8, "mean_absolute_difference_in_changes_between_members_as_percent_of_their_mean_size": 23.5}}}]}